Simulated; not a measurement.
{"material": "amorphous Ta₁O₁.₅₂N₀.₆₅ on GaN", "family": "amorphous insulators on GaN and silicon carbide", "design": {"channel": "GaN", "host": "Ta", "guest": null, "share": 0.2, "nitrogen": 0.3}, "what": "one periodic stack of amorphous Ta₁O₁.₅₂N₀.₆₅ and GaN(0001), with two interfaces", "formula": "Ga120Ta34H18N144O58", "method": "Quenched from the melt with the learned potential PET-MAD, and partly relaxed in r²SCAN with the channel's inner planes held. The barriers use this stack's line-up, HSE06 edges for the channel, and dielectric-dependent PBE0 edges for the vibrating glass. The channel is two mirrored halves, whose backs are capped with hydrogen and face each other across a gap.", "check_against_measurements": {"summary": "Barriers for holes were compared with 18 photoemission values from three groups, mostly of simple oxides on GaN. A change of insulator within one group's values was 0.63 eV off, against 1.03 eV for predicting no change, but among the metal oxides alone it was hardly better than predicting no change. Barriers for electrons failed the same check (1.6 eV off, no better than no change), and oxynitrides, the interface's own dipole and the other properties are unchecked.", "properties": {"barrier for holes": {"bar": "missed, with an error in a change of 0.63 eV, where 0.5 was allowed and predicting no change gives 1.03", "least_change_taken_as_resolved": "0.65 eV"}}, "failed": {"barrier for electrons": "an error in a change of 1.63 eV, against a bar of 0.50 and 1.60 for predicting no change"}}, "known_limit": "Against 12 measured cases on GaN and SiC, ten of this method's conduction edges were within about 0.8 eV, as often high as low. MgO's was about 3 eV too low, and that of an oxide of Al and Ti 1.5 eV too high. So a change in the barrier for electrons between insulators was no better than predicting none.", "caveats": ["By our own rule, a cell is partly crystallised if its cations' strongest Bragg peak is over half a perfect crystal's. Glassy ones have 0.15 to 0.4 of it, and some lie between.", "The hybrid's gaps of these glasses can miss those of real films by about 2 eV either way. Silica's is 9.9 eV against a measured 8.9 (Afanas'ev and Stesmans, 2000), and MgO's barriers on GaN are 2.3 eV for holes and 0.1 for electrons, against a measured 1.2 and 2.8 (Supardan and colleagues, 2019)."], "against_photoemission": "This very pair wasn't compared. In the check's Ta₂O₅ on GaN, the insulator's conduction edge over the channel's valence edge is 0.78 eV above one group's measured value, and the barrier for holes is 0.44 eV above one group's measured value. Nitrogen moves the valence edge, and this design may miss by another amount.", "quench_ps": 13.8, "partly_crystallised": false, "strongest_bragg_peak_of_the_cations": 0.397, "barriers_ev": {"electrons": 0.16, "holes": 0.494}, "r2scan_gap_at_one_k_point_ev": 2.22, "largest_force_left_ev_angstrom": 0.121, "structure_from_learned_potential": {"lattice_angstrom": [[9.567, 5.524, 0.0], [-9.567, 5.524, 0.0], [0.0, 0.0, 46.675]], "sites_fractional": [["Ga", 0.0046, 0.5012, 0.6019], ["Ga", 0.1668, 0.8323, 0.6002], ["Ga", 0.0073, 0.0039, 0.6008], ["Ga", 0.1733, 0.336, 0.6013], ["Ga", 0.3343, 0.6676, 0.6019], ["Ga", 0.3405, 0.1698, 0.6023], ["Ga", 0.5033, 0.5043, 0.6008], ["Ga", 0.666, 0.8358, 0.6001], ["Ga", 0.499, 0.0023, 0.603], ["Ga", 0.6728, 0.3388, 0.5972], ["Ga", 0.8356, 0.6708, 0.5999], ["Ga", 0.8385, 0.1713, 0.6013], ["N", 0.1691, 0.6668, 0.5872], ["N", 0.3334, 0.0013, 0.588], ["N", 0.1739, 0.17, 0.5871], ["N", 0.337, 0.5041, 0.5871], ["N", 0.4991, 0.8366, 0.5872], ["N", 0.502, 0.336, 0.5865], ["N", 0.6685, 0.6699, 0.5862], ["N", 0.8376, 0.0031, 0.5885], ["N", 0.6685, 0.1665, 0.588], ["N", 0.8424, 0.507, 0.5868], ["N", 0.0028, 0.8365, 0.587], ["N", 0.0054, 0.3358, 0.5875], ["Ga", 0.1672, 0.6662, 0.5456], ["Ga", 0.3336, 0.0005, 0.5459], ["Ga", 0.1682, 0.1675, 0.5457], ["Ga", 0.3338, 0.5008, 0.5456], ["Ga", 0.4991, 0.8334, 0.5458], ["Ga", 0.4989, 0.3334, 0.5451], ["Ga", 0.6664, 0.6667, 0.5451], ["Ga", 0.8341, 0.0004, 0.5459], ["Ga", 0.6664, 0.1652, 0.5456], ["Ga", 0.8358, 0.5018, 0.5451], ["Ga", 0.0005, 0.8339, 0.5453], ["Ga", 0.0012, 0.3341, 0.5457], ["N", 0.0, 0.5, 0.5318], ["N", 0.1667, 0.8333, 0.5318], ["N", 0.0, 0.0, 0.5318], ["N", 0.1667, 0.3333, 0.5318], ["N", 0.3333, 0.6667, 0.5318], ["N", 0.3333, 0.1667, 0.5318], ["N", 0.5, 0.5, 0.5318], ["N", 0.6667, 0.8333, 0.5318], ["N", 0.5, 0.0, 0.5318], ["N", 0.6667, 0.3333, 0.5318], ["N", 0.8333, 0.6667, 0.5318], ["N", 0.8333, 0.1667, 0.5318], ["Ga", 0.0, 0.5, 0.4898], ["Ga", 0.1667, 0.8333, 0.4898], ["Ga", 0.0, 0.0, 0.4898], ["Ga", 0.1667, 0.3333, 0.4898], ["Ga", 0.3333, 0.6667, 0.4898], ["Ga", 0.3333, 0.1667, 0.4898], ["Ga", 0.5, 0.5, 0.4898], ["Ga", 0.6667, 0.8333, 0.4898], ["Ga", 0.5, 0.0, 0.4898], ["Ga", 0.6667, 0.3333, 0.4898], ["Ga", 0.8333, 0.6667, 0.4898], ["Ga", 0.8333, 0.1667, 0.4898], ["N", 0.1667, 0.6667, 0.4761], ["N", 0.3333, 1.0, 0.4761], ["N", 0.1667, 0.1667, 0.4761], ["N", 0.3333, 0.5, 0.4761], ["N", 0.5, 0.8333, 0.4761], ["N", 0.5, 0.3333, 0.4761], ["N", 0.6667, 0.6667, 0.4761], ["N", 0.8333, 1.0, 0.4761], ["N", 0.6667, 0.1667, 0.4761], ["N", 0.8333, 0.5, 0.4761], ["N", 0.0, 0.8333, 0.4761], ["N", 1.0, 0.3333, 0.4761], ["Ga", 0.1667, 0.6667, 0.4342], ["Ga", 0.3333, 1.0, 0.4342], ["Ga", 0.1667, 0.1667, 0.4342], ["Ga", 0.3333, 0.5, 0.4342], ["Ga", 0.5, 0.8333, 0.4342], ["Ga", 0.5, 0.3333, 0.4342], ["Ga", 0.6667, 0.6667, 0.4342], ["Ga", 0.8333, 1.0, 0.4342], ["Ga", 0.6667, 0.1667, 0.4342], ["Ga", 0.8333, 0.5, 0.4342], ["Ga", 0.0, 0.8333, 0.4342], ["Ga", 1.0, 0.3333, 0.4342], ["N", 0.0, 0.5, 0.4205], ["N", 0.1667, 0.8333, 0.4205], ["N", 0.0, 0.0, 0.4205], ["N", 0.1667, 0.3333, 0.4205], ["N", 0.3333, 0.6667, 0.4205], ["N", 0.3333, 0.1667, 0.4205], ["N", 0.5, 0.5, 0.4205], ["N", 0.6667, 0.8333, 0.4205], ["N", 0.5, 0.0, 0.4205], ["N", 0.6667, 0.3333, 0.4205], ["N", 0.8333, 0.6667, 0.4205], ["N", 0.8333, 0.1667, 0.4205], ["Ga", 0.0, 0.5, 0.3786], ["Ga", 0.1667, 0.8333, 0.3786], ["Ga", 0.0, 0.0, 0.3786], ["Ga", 0.1667, 0.3333, 0.3786], ["Ga", 0.3333, 0.6667, 0.3786], ["Ga", 0.3333, 0.1667, 0.3786], ["Ga", 0.5, 0.5, 0.3786], ["Ga", 0.6667, 0.8333, 0.3786], ["Ga", 0.5, 0.0, 0.3786], ["Ga", 0.6667, 0.3333, 0.3786], ["Ga", 0.8333, 0.6667, 0.3786], ["Ga", 0.8333, 0.1667, 0.3786], ["N", 0.1667, 0.6667, 0.3648], ["N", 0.3333, 1.0, 0.3648], ["N", 0.1667, 0.1667, 0.3648], ["N", 0.3333, 0.5, 0.3648], ["N", 0.5, 0.8333, 0.3648], ["N", 0.5, 0.3333, 0.3648], ["N", 0.6667, 0.6667, 0.3648], ["N", 0.8333, 1.0, 0.3648], ["N", 0.6667, 0.1667, 0.3648], ["N", 0.8333, 0.5, 0.3648], ["N", 0.0, 0.8333, 0.3648], ["N", 1.0, 0.3333, 0.3648], ["H", 0.3333, 1.0, 0.343], ["H", 0.1667, 0.1667, 0.343], ["H", 0.3333, 0.5, 0.343], ["H", 0.5, 0.8333, 0.343], ["H", 0.6667, 0.6667, 0.343], ["H", 0.6667, 0.1667, 0.343], ["H", 0.8333, 0.5, 0.343], ["H", 0.0, 0.8333, 0.343], ["H", 1.0, 0.3333, 0.343], ["Ga", 0.0028, 0.4956, 0.0005], ["Ga", 0.1655, 0.8324, 0.0011], ["Ga", 0.9953, 0.9999, 0.0006], ["Ga", 0.1654, 0.3283, 0.9991], ["Ga", 0.3353, 0.6623, 0.9988], ["Ga", 0.3257, 0.1633, 0.9994], ["Ga", 0.5024, 0.4956, 0.9985], ["Ga", 0.6657, 0.8285, 0.0004], ["Ga", 0.4933, 0.0007, 0.9989], ["Ga", 0.6663, 0.3286, 0.0005], ["Ga", 0.8332, 0.6632, 0.9995], ["Ga", 0.8214, 0.1574, 0.9979], ["N", 0.1688, 0.664, 0.0135], ["N", 0.3288, 0.9985, 0.0147], ["N", 0.1617, 0.1643, 0.0147], ["N", 0.3345, 0.4959, 0.0131], ["N", 0.4978, 0.8327, 0.012], ["N", 0.4967, 0.3279, 0.0132], ["N", 0.6671, 0.6629, 0.0139], ["N", 0.8279, 0.9969, 0.014], ["N", 0.6616, 0.1615, 0.0146], ["N", 0.8361, 0.4972, 0.0139], ["N", 0.9969, 0.8324, 0.0134], ["N", 0.9943, 0.3251, 0.0121], ["Ga", 0.1675, 0.6664, 0.0555], ["Ga", 0.3334, 0.0004, 0.0557], ["Ga", 0.1663, 0.1665, 0.0558], ["Ga", 0.3338, 0.4993, 0.055], ["Ga", 0.4996, 0.8337, 0.0548], ["Ga", 0.4993, 0.3325, 0.0551], ["Ga", 0.6668, 0.6659, 0.0555], ["Ga", 0.8326, 0.0001, 0.0555], ["Ga", 0.6663, 0.1659, 0.0556], ["Ga", 0.8338, 0.4996, 0.0555], ["Ga", 0.9994, 0.8334, 0.0554], ["Ga", 0.9988, 0.3314, 0.0548], ["N", 0.0, 0.5, 0.0694], ["N", 0.1667, 0.8333, 0.0694], ["N", 0.0, 0.0, 0.0694], ["N", 0.1667, 0.3333, 0.0694], ["N", 0.3333, 0.6667, 0.0694], ["N", 0.3333, 0.1667, 0.0694], ["N", 0.5, 0.5, 0.0694], ["N", 0.6667, 0.8333, 0.0694], ["N", 0.5, 0.0, 0.0694], ["N", 0.6667, 0.3333, 0.0694], ["N", 0.8333, 0.6667, 0.0694], ["N", 0.8333, 0.1667, 0.0694], ["Ga", 0.0, 0.5, 0.1113], ["Ga", 0.1667, 0.8333, 0.1113], ["Ga", 0.0, 0.0, 0.1113], ["Ga", 0.1667, 0.3333, 0.1113], ["Ga", 0.3333, 0.6667, 0.1113], ["Ga", 0.3333, 0.1667, 0.1113], ["Ga", 0.5, 0.5, 0.1113], ["Ga", 0.6667, 0.8333, 0.1113], ["Ga", 0.5, 0.0, 0.1113], ["Ga", 0.6667, 0.3333, 0.1113], ["Ga", 0.8333, 0.6667, 0.1113], ["Ga", 0.8333, 0.1667, 0.1113], ["N", 0.1667, 0.6667, 0.125], ["N", 0.3333, 1.0, 0.125], ["N", 0.1667, 0.1667, 0.125], ["N", 0.3333, 0.5, 0.125], ["N", 0.5, 0.8333, 0.125], ["N", 0.5, 0.3333, 0.125], ["N", 0.6667, 0.6667, 0.125], ["N", 0.8333, 1.0, 0.125], ["N", 0.6667, 0.1667, 0.125], ["N", 0.8333, 0.5, 0.125], ["N", 0.0, 0.8333, 0.125], ["N", 1.0, 0.3333, 0.125], ["Ga", 0.1667, 0.6667, 0.1669], ["Ga", 0.3333, 1.0, 0.1669], ["Ga", 0.1667, 0.1667, 0.1669], ["Ga", 0.3333, 0.5, 0.1669], ["Ga", 0.5, 0.8333, 0.1669], ["Ga", 0.5, 0.3333, 0.1669], ["Ga", 0.6667, 0.6667, 0.1669], ["Ga", 0.8333, 1.0, 0.1669], ["Ga", 0.6667, 0.1667, 0.1669], ["Ga", 0.8333, 0.5, 0.1669], ["Ga", 0.0, 0.8333, 0.1669], ["Ga", 1.0, 0.3333, 0.1669], ["N", 0.0, 0.5, 0.1806], ["N", 0.1667, 0.8333, 0.1806], ["N", 0.0, 0.0, 0.1806], ["N", 0.1667, 0.3333, 0.1806], ["N", 0.3333, 0.6667, 0.1806], ["N", 0.3333, 0.1667, 0.1806], ["N", 0.5, 0.5, 0.1806], ["N", 0.6667, 0.8333, 0.1806], ["N", 0.5, 0.0, 0.1806], ["N", 0.6667, 0.3333, 0.1806], ["N", 0.8333, 0.6667, 0.1806], ["N", 0.8333, 0.1667, 0.1806], ["Ga", 0.0, 0.5, 0.2226], ["Ga", 0.1667, 0.8333, 0.2226], ["Ga", 0.0, 0.0, 0.2226], ["Ga", 0.1667, 0.3333, 0.2226], ["Ga", 0.3333, 0.6667, 0.2226], ["Ga", 0.3333, 0.1667, 0.2226], ["Ga", 0.5, 0.5, 0.2226], ["Ga", 0.6667, 0.8333, 0.2226], ["Ga", 0.5, 0.0, 0.2226], ["Ga", 0.6667, 0.3333, 0.2226], ["Ga", 0.8333, 0.6667, 0.2226], ["Ga", 0.8333, 0.1667, 0.2226], ["N", 0.1667, 0.6667, 0.2363], ["N", 0.3333, 1.0, 0.2363], ["N", 0.1667, 0.1667, 0.2363], ["N", 0.3333, 0.5, 0.2363], ["N", 0.5, 0.8333, 0.2363], ["N", 0.5, 0.3333, 0.2363], ["N", 0.6667, 0.6667, 0.2363], ["N", 0.8333, 1.0, 0.2363], ["N", 0.6667, 0.1667, 0.2363], ["N", 0.8333, 0.5, 0.2363], ["N", 0.0, 0.8333, 0.2363], ["N", 1.0, 0.3333, 0.2363], ["H", 0.3333, 1.0, 0.2581], ["H", 0.1667, 0.1667, 0.2581], ["H", 0.3333, 0.5, 0.2581], ["H", 0.5, 0.8333, 0.2581], ["H", 0.6667, 0.6667, 0.2581], ["H", 0.6667, 0.1667, 0.2581], ["H", 0.8333, 0.5, 0.2581], ["H", 0.0, 0.8333, 0.2581], ["H", 1.0, 0.3333, 0.2581], ["O", 0.7049, 0.0845, 0.9051], ["Ta", 0.542, 0.6536, 0.9311], ["O", 0.9693, 0.0215, 0.9614], ["O", 0.4455, 0.0838, 0.7218], ["Ta", 0.6846, 0.4836, 0.9378], ["O", 0.672, 0.8156, 0.9604], ["O", 0.9354, 0.0445, 0.9115], ["Ta", 0.6071, 0.5285, 0.7752], ["O", 0.8522, 0.9535, 0.7375], ["O", 0.0556, 0.0293, 0.6397], ["O", 0.7334, 0.1193, 0.8215], ["O", 0.4234, 0.4995, 0.7974], ["Ta", 0.6794, 0.6935, 0.6606], ["N", 0.1605, 0.8251, 0.9601], ["Ta", 0.7206, 0.7094, 0.8441], ["N", 0.6683, 0.5091, 0.6903], ["O", 0.2576, 0.8825, 0.8056], ["Ta", 0.4894, 0.1949, 0.8784], ["O", 0.3602, 0.2799, 0.8788], ["N", 0.2027, 0.3391, 0.6417], ["O", 0.5117, 0.9091, 0.8563], ["N", 0.763, 0.1202, 0.9581], ["Ta", 0.3361, 0.0799, 0.8031], ["Ta", 0.2037, 0.4816, 0.9354], ["O", 0.5807, 0.9313, 0.6967], ["N", 0.65, 0.1988, 0.8615], ["O", 0.3523, 0.7118, 0.8169], ["Ta", 0.6597, 0.8467, 0.7229], ["O", 0.1545, 0.1953, 0.7361], ["O", 0.6506, 0.4196, 0.7953], ["O", 0.1384, 0.79, 0.6392], ["Ta", 0.7726, 0.9826, 0.9327], ["O", 0.9975, 0.6565, 0.6924], ["O", 0.8681, 0.672, 0.8567], ["O", 0.9863, 0.562, 0.7445], ["N", 0.831, 0.1714, 0.7025], ["Ta", 0.3167, 0.4958, 0.6676], ["O", 0.3577, 0.0405, 0.8483], ["O", 0.7623, 0.8111, 0.6942], ["N", 0.238, 0.074, 0.6941], ["N", 0.3228, 0.6571, 0.6439], ["Ta", 0.2852, 0.9966, 0.9389], ["N", 0.1636, 0.3234, 0.9582], ["O", 0.1369, 0.3025, 0.905], ["O", 0.9204, 0.1905, 0.8643], ["N", 0.7594, 0.3223, 0.7397], ["O", 0.5752, 0.6793, 0.7451], ["Ta", 0.0161, 0.6584, 0.9417], ["Ta", 0.9835, 0.6159, 0.8773], ["O", 0.8648, 0.2057, 0.6404], ["Ta", 0.321, 0.1901, 0.7318], ["N", 0.4673, 0.0272, 0.959], ["Ta", 0.6708, 0.2657, 0.8204], ["Ta", 0.1354, 0.67, 0.6666], ["O", 0.3487, 0.6353, 0.9588], ["N", 0.549, 0.5148, 0.9587], ["O", 0.056, 0.521, 0.9589], ["O", 0.0979, 0.5077, 0.9033], ["Ta", 0.9559, 0.3112, 0.6719], ["O", 0.0543, 0.2022, 0.6871], ["Ta", 0.2756, 0.5261, 0.8085], ["Ta", 0.5489, 0.3595, 0.6599], ["N", 0.6792, 0.3288, 0.9602], ["Ta", 0.3329, 0.852, 0.8405], ["N", 0.2224, 0.4174, 0.8435], ["Ta", 0.6513, 0.1391, 0.7222], ["Ta", 0.485, 0.8322, 0.6614], ["O", 0.3063, 0.8327, 0.685], ["Ta", 0.9624, 0.1393, 0.7263], ["Ta", 0.838, 0.5109, 0.7155], ["O", 0.2746, 0.0797, 0.7649], ["O", 0.5709, 0.2086, 0.6816], ["O", 0.1729, 0.7266, 0.8588], ["N", 0.3666, 0.1816, 0.6448], ["O", 0.6841, 0.3766, 0.6356], ["O", 0.5371, 0.5734, 0.852], ["O", 0.649, 0.0018, 0.7459], ["N", 0.5223, 0.1416, 0.797], ["N", 0.492, 0.6527, 0.6905], ["Ta", 0.7102, 0.0555, 0.8593], ["O", 0.0212, 0.5006, 0.6421], ["O", 0.5992, 0.3127, 0.9097], ["Ta", 0.9324, 0.399, 0.7665], ["O", 0.7481, 0.8839, 0.8516], ["O", 0.1798, 0.0447, 0.9114], ["O", 0.8645, 0.5301, 0.9099], ["O", 0.738, 0.5731, 0.744], ["N", 0.2705, 0.1355, 0.96], ["O", 0.6273, 0.8297, 0.9106], ["O", 0.7094, 0.6887, 0.8047], ["Ta", 0.1869, 0.1666, 0.6629], ["N", 0.4708, 0.9793, 0.6432], ["N", 0.4618, 0.3789, 0.7473], ["O", 0.8207, 0.6991, 0.6386], ["O", 0.9535, 0.244, 0.7569], ["O", 0.5534, 0.3392, 0.8431], ["N", 0.3689, 0.364, 0.6915], ["O", 0.9688, 0.4571, 0.8577], ["O", 0.3041, 0.2258, 0.8182], ["O", 0.3691, 0.5457, 0.9116], ["O", 0.8542, 0.3821, 0.802], ["Ta", 0.6264, 0.1585, 0.9376], ["O", 0.429, 0.0489, 0.9062], ["Ta", 0.1142, 0.1447, 0.9344], ["Ta", 0.3853, 0.0417, 0.6782], ["Ta", 0.3947, 0.374, 0.8452], ["N", 0.5129, 0.5092, 0.6421], ["O", 0.1308, 0.4786, 0.7826], ["O", 0.0879, 0.7589, 0.906], ["O", 0.6501, 0.6006, 0.9087], ["Ta", 0.0691, 0.363, 0.8727], ["N", 0.8511, 0.6377, 0.9593], ["Ta", 0.521, 0.5118, 0.7136], ["N", 0.6359, 0.8217, 0.6405], ["O", 0.8554, 0.3975, 0.6865], ["O", 0.1507, 0.487, 0.686]]}, "structure_after_r2scan": {"lattice_angstrom": [[9.567, 5.524, 0.0], [-9.567, 5.524, 0.0], [0.0, 0.0, 46.675]], "sites_fractional": [["Ga", 0.0038, 0.5008, 0.6017], ["Ga", 0.1655, 0.8314, 0.6004], ["Ga", 0.006, 0.0034, 0.601], ["Ga", 0.1716, 0.3353, 0.6017], ["Ga", 0.3327, 0.6665, 0.6019], ["Ga", 0.3395, 0.1691, 0.6024], ["Ga", 0.5024, 0.504, 0.6011], ["Ga", 0.6654, 0.8352, 0.6004], ["Ga", 0.4976, 0.0019, 0.6027], ["Ga", 0.6717, 0.3385, 0.5975], ["Ga", 0.8347, 0.6703, 0.6002], ["Ga", 0.8376, 0.1713, 0.6013], ["N", 0.1681, 0.6665, 0.5871], ["N", 0.3318, 0.0006, 0.5879], ["N", 0.1729, 0.1698, 0.5874], ["N", 0.3357, 0.5029, 0.5873], ["N", 0.4984, 0.8359, 0.5874], ["N", 0.501, 0.3358, 0.5867], ["N", 0.6679, 0.6695, 0.5865], ["N", 0.8368, 0.0029, 0.5886], ["N", 0.6679, 0.1668, 0.588], ["N", 0.8413, 0.5066, 0.587], ["N", 0.0017, 0.836, 0.5872], ["N", 0.0046, 0.3357, 0.5874], ["Ga", 0.1671, 0.6664, 0.5456], ["Ga", 0.3333, 0.0005, 0.5459], ["Ga", 0.1682, 0.1676, 0.5458], ["Ga", 0.3336, 0.5006, 0.5457], ["Ga", 0.499, 0.8334, 0.5458], ["Ga", 0.4988, 0.3335, 0.5452], ["Ga", 0.6663, 0.6667, 0.5452], ["Ga", 0.834, 0.0004, 0.5459], ["Ga", 0.6664, 0.1654, 0.5457], ["Ga", 0.8356, 0.5018, 0.5452], ["Ga", 0.0003, 0.8339, 0.5454], ["Ga", 0.0012, 0.334, 0.5457], ["N", 0.0, 0.5, 0.5318], ["N", 0.1667, 0.8333, 0.5318], ["N", 0.0, 0.0, 0.5318], ["N", 0.1667, 0.3333, 0.5318], ["N", 0.3333, 0.6667, 0.5318], ["N", 0.3333, 0.1667, 0.5318], ["N", 0.5, 0.5, 0.5318], ["N", 0.6667, 0.8333, 0.5318], ["N", 0.5, 0.0, 0.5318], ["N", 0.6667, 0.3333, 0.5318], ["N", 0.8333, 0.6667, 0.5318], ["N", 0.8333, 0.1667, 0.5318], ["Ga", 0.0, 0.5, 0.4898], ["Ga", 0.1667, 0.8333, 0.4898], ["Ga", 0.0, 0.0, 0.4898], ["Ga", 0.1667, 0.3333, 0.4898], ["Ga", 0.3333, 0.6667, 0.4898], ["Ga", 0.3333, 0.1667, 0.4898], ["Ga", 0.5, 0.5, 0.4898], ["Ga", 0.6667, 0.8333, 0.4898], ["Ga", 0.5, 0.0, 0.4898], ["Ga", 0.6667, 0.3333, 0.4898], ["Ga", 0.8333, 0.6667, 0.4898], ["Ga", 0.8333, 0.1667, 0.4898], ["N", 0.1667, 0.6667, 0.4761], ["N", 0.3333, 1.0, 0.4761], ["N", 0.1667, 0.1667, 0.4761], ["N", 0.3333, 0.5, 0.4761], ["N", 0.5, 0.8333, 0.4761], ["N", 0.5, 0.3333, 0.4761], ["N", 0.6667, 0.6667, 0.4761], ["N", 0.8333, 1.0, 0.4761], ["N", 0.6667, 0.1667, 0.4761], ["N", 0.8333, 0.5, 0.4761], ["N", 0.0, 0.8333, 0.4761], ["N", 1.0, 0.3333, 0.4761], ["Ga", 0.1667, 0.6667, 0.4342], ["Ga", 0.3333, 1.0, 0.4342], ["Ga", 0.1667, 0.1667, 0.4342], ["Ga", 0.3333, 0.5, 0.4342], ["Ga", 0.5, 0.8333, 0.4342], ["Ga", 0.5, 0.3333, 0.4342], ["Ga", 0.6667, 0.6667, 0.4342], ["Ga", 0.8333, 1.0, 0.4342], ["Ga", 0.6667, 0.1667, 0.4342], ["Ga", 0.8333, 0.5, 0.4342], ["Ga", 0.0, 0.8333, 0.4342], ["Ga", 1.0, 0.3333, 0.4342], ["N", 0.0, 0.5, 0.4205], ["N", 0.1667, 0.8333, 0.4205], ["N", 0.0, 0.0, 0.4205], ["N", 0.1667, 0.3333, 0.4205], ["N", 0.3333, 0.6667, 0.4205], ["N", 0.3333, 0.1667, 0.4205], ["N", 0.5, 0.5, 0.4205], ["N", 0.6667, 0.8333, 0.4205], ["N", 0.5, 0.0, 0.4205], ["N", 0.6667, 0.3333, 0.4205], ["N", 0.8333, 0.6667, 0.4205], ["N", 0.8333, 0.1667, 0.4205], ["Ga", 0.0, 0.5, 0.3786], ["Ga", 0.1667, 0.8333, 0.3786], ["Ga", 0.0, 0.0, 0.3786], ["Ga", 0.1667, 0.3333, 0.3786], ["Ga", 0.3333, 0.6667, 0.3786], ["Ga", 0.3333, 0.1667, 0.3786], ["Ga", 0.5, 0.5, 0.3786], ["Ga", 0.6667, 0.8333, 0.3786], ["Ga", 0.5, 0.0, 0.3786], ["Ga", 0.6667, 0.3333, 0.3786], ["Ga", 0.8333, 0.6667, 0.3786], ["Ga", 0.8333, 0.1667, 0.3786], ["N", 0.1667, 0.6667, 0.3648], ["N", 0.3333, 1.0, 0.3648], ["N", 0.1667, 0.1667, 0.3648], ["N", 0.3333, 0.5, 0.3648], ["N", 0.5, 0.8333, 0.3648], ["N", 0.5, 0.3333, 0.3648], ["N", 0.6667, 0.6667, 0.3648], ["N", 0.8333, 1.0, 0.3648], ["N", 0.6667, 0.1667, 0.3648], ["N", 0.8333, 0.5, 0.3648], ["N", 0.0, 0.8333, 0.3648], ["N", 1.0, 0.3333, 0.3648], ["H", 0.3333, 1.0, 0.343], ["H", 0.1667, 0.1667, 0.343], ["H", 0.3333, 0.5, 0.343], ["H", 0.5, 0.8333, 0.343], ["H", 0.6667, 0.6667, 0.343], ["H", 0.6667, 0.1667, 0.343], ["H", 0.8333, 0.5, 0.343], ["H", 0.0, 0.8333, 0.343], ["H", 1.0, 0.3333, 0.343], ["Ga", 0.003, 0.4967, 0.0008], ["Ga", 0.1655, 0.8325, 0.0012], ["Ga", 0.9956, 0.0015, 0.0007], ["Ga", 0.1659, 0.3294, 0.9994], ["Ga", 0.3353, 0.6632, 0.9992], ["Ga", 0.325, 0.1635, 0.9999], ["Ga", 0.5028, 0.4971, 0.9988], ["Ga", 0.6664, 0.8295, 0.0007], ["Ga", 0.4936, 0.0021, 0.9994], ["Ga", 0.6669, 0.3303, 0.0008], ["Ga", 0.8341, 0.6644, 0.9997], ["Ga", 0.8214, 0.1585, 0.9981], ["N", 0.1693, 0.6648, 0.0137], ["N", 0.3284, 0.9989, 0.0148], ["N", 0.1613, 0.1651, 0.0149], ["N", 0.3348, 0.497, 0.0133], ["N", 0.4985, 0.8337, 0.0121], ["N", 0.4968, 0.3288, 0.0132], ["N", 0.6681, 0.6642, 0.014], ["N", 0.8282, 0.9981, 0.0141], ["N", 0.662, 0.163, 0.0147], ["N", 0.8368, 0.4986, 0.0141], ["N", 0.9976, 0.8341, 0.0133], ["N", 0.9945, 0.3261, 0.0123], ["Ga", 0.1675, 0.6666, 0.0556], ["Ga", 0.3332, 0.0004, 0.0559], ["Ga", 0.1662, 0.1667, 0.0559], ["Ga", 0.3338, 0.4994, 0.0551], ["Ga", 0.4997, 0.8339, 0.0549], ["Ga", 0.4993, 0.3327, 0.0552], ["Ga", 0.667, 0.6661, 0.0556], ["Ga", 0.8327, 0.0003, 0.0556], ["Ga", 0.6663, 0.1661, 0.0557], ["Ga", 0.8338, 0.4999, 0.0557], ["Ga", 0.9994, 0.8336, 0.0554], ["Ga", 0.9988, 0.3316, 0.0549], ["N", 0.0, 0.5, 0.0694], ["N", 0.1667, 0.8333, 0.0694], ["N", 0.0, 0.0, 0.0694], ["N", 0.1667, 0.3333, 0.0694], ["N", 0.3333, 0.6667, 0.0694], ["N", 0.3333, 0.1667, 0.0694], ["N", 0.5, 0.5, 0.0694], ["N", 0.6667, 0.8333, 0.0694], ["N", 0.5, 0.0, 0.0694], ["N", 0.6667, 0.3333, 0.0694], ["N", 0.8333, 0.6667, 0.0694], ["N", 0.8333, 0.1667, 0.0694], ["Ga", 0.0, 0.5, 0.1113], ["Ga", 0.1667, 0.8333, 0.1113], ["Ga", 0.0, 0.0, 0.1113], ["Ga", 0.1667, 0.3333, 0.1113], ["Ga", 0.3333, 0.6667, 0.1113], ["Ga", 0.3333, 0.1667, 0.1113], ["Ga", 0.5, 0.5, 0.1113], ["Ga", 0.6667, 0.8333, 0.1113], ["Ga", 0.5, 0.0, 0.1113], ["Ga", 0.6667, 0.3333, 0.1113], ["Ga", 0.8333, 0.6667, 0.1113], ["Ga", 0.8333, 0.1667, 0.1113], ["N", 0.1667, 0.6667, 0.125], ["N", 0.3333, 1.0, 0.125], ["N", 0.1667, 0.1667, 0.125], ["N", 0.3333, 0.5, 0.125], ["N", 0.5, 0.8333, 0.125], ["N", 0.5, 0.3333, 0.125], ["N", 0.6667, 0.6667, 0.125], ["N", 0.8333, 1.0, 0.125], ["N", 0.6667, 0.1667, 0.125], ["N", 0.8333, 0.5, 0.125], ["N", 0.0, 0.8333, 0.125], ["N", 1.0, 0.3333, 0.125], ["Ga", 0.1667, 0.6667, 0.1669], ["Ga", 0.3333, 1.0, 0.1669], ["Ga", 0.1667, 0.1667, 0.1669], ["Ga", 0.3333, 0.5, 0.1669], ["Ga", 0.5, 0.8333, 0.1669], ["Ga", 0.5, 0.3333, 0.1669], ["Ga", 0.6667, 0.6667, 0.1669], ["Ga", 0.8333, 1.0, 0.1669], ["Ga", 0.6667, 0.1667, 0.1669], ["Ga", 0.8333, 0.5, 0.1669], ["Ga", 0.0, 0.8333, 0.1669], ["Ga", 1.0, 0.3333, 0.1669], ["N", 0.0, 0.5, 0.1806], ["N", 0.1667, 0.8333, 0.1806], ["N", 0.0, 0.0, 0.1806], ["N", 0.1667, 0.3333, 0.1806], ["N", 0.3333, 0.6667, 0.1806], ["N", 0.3333, 0.1667, 0.1806], ["N", 0.5, 0.5, 0.1806], ["N", 0.6667, 0.8333, 0.1806], ["N", 0.5, 0.0, 0.1806], ["N", 0.6667, 0.3333, 0.1806], ["N", 0.8333, 0.6667, 0.1806], ["N", 0.8333, 0.1667, 0.1806], ["Ga", 0.0, 0.5, 0.2226], ["Ga", 0.1667, 0.8333, 0.2226], ["Ga", 0.0, 0.0, 0.2226], ["Ga", 0.1667, 0.3333, 0.2226], ["Ga", 0.3333, 0.6667, 0.2226], ["Ga", 0.3333, 0.1667, 0.2226], ["Ga", 0.5, 0.5, 0.2226], ["Ga", 0.6667, 0.8333, 0.2226], ["Ga", 0.5, 0.0, 0.2226], ["Ga", 0.6667, 0.3333, 0.2226], ["Ga", 0.8333, 0.6667, 0.2226], ["Ga", 0.8333, 0.1667, 0.2226], ["N", 0.1667, 0.6667, 0.2363], ["N", 0.3333, 1.0, 0.2363], ["N", 0.1667, 0.1667, 0.2363], ["N", 0.3333, 0.5, 0.2363], ["N", 0.5, 0.8333, 0.2363], ["N", 0.5, 0.3333, 0.2363], ["N", 0.6667, 0.6667, 0.2363], ["N", 0.8333, 1.0, 0.2363], ["N", 0.6667, 0.1667, 0.2363], ["N", 0.8333, 0.5, 0.2363], ["N", 0.0, 0.8333, 0.2363], ["N", 1.0, 0.3333, 0.2363], ["H", 0.3333, 1.0, 0.2581], ["H", 0.1667, 0.1667, 0.2581], ["H", 0.3333, 0.5, 0.2581], ["H", 0.5, 0.8333, 0.2581], ["H", 0.6667, 0.6667, 0.2581], ["H", 0.6667, 0.1667, 0.2581], ["H", 0.8333, 0.5, 0.2581], ["H", 0.0, 0.8333, 0.2581], ["H", 1.0, 0.3333, 0.2581], ["O", 0.703, 0.0855, 0.9056], ["Ta", 0.5407, 0.6557, 0.9312], ["O", 0.9689, 0.0237, 0.9615], ["O", 0.4357, 0.0889, 0.722], ["Ta", 0.6835, 0.4858, 0.9383], ["O", 0.6734, 0.8178, 0.9607], ["O", 0.9344, 0.0476, 0.9116], ["Ta", 0.5991, 0.5296, 0.7758], ["O", 0.8404, 0.9556, 0.7386], ["O", 0.0506, 0.0285, 0.6399], ["O", 0.7323, 0.1254, 0.8222], ["O", 0.4201, 0.5042, 0.7977], ["Ta", 0.6803, 0.6947, 0.6612], ["N", 0.1607, 0.824, 0.9602], ["Ta", 0.7166, 0.7144, 0.8436], ["N", 0.665, 0.5097, 0.6898], ["O", 0.2427, 0.8845, 0.8081], ["Ta", 0.4844, 0.1993, 0.8792], ["O", 0.3582, 0.2859, 0.8802], ["N", 0.1935, 0.3385, 0.6425], ["O", 0.508, 0.9154, 0.857], ["N", 0.761, 0.1209, 0.9584], ["Ta", 0.3267, 0.0817, 0.8047], ["Ta", 0.2032, 0.4831, 0.9359], ["O", 0.5748, 0.9311, 0.6959], ["N", 0.6444, 0.2017, 0.8617], ["O", 0.35, 0.7182, 0.8175], ["Ta", 0.6518, 0.8479, 0.723], ["O", 0.1459, 0.1852, 0.736], ["O", 0.6405, 0.4177, 0.7953], ["O", 0.1373, 0.7895, 0.6393], ["Ta", 0.7715, 0.9836, 0.9331], ["O", 0.9976, 0.6574, 0.6925], ["O", 0.8622, 0.677, 0.8569], ["O", 0.9729, 0.5689, 0.7454], ["N", 0.8292, 0.1724, 0.7021], ["Ta", 0.318, 0.4972, 0.6672], ["O", 0.3499, 0.0432, 0.8505], ["O", 0.7591, 0.8136, 0.6945], ["N", 0.2294, 0.07, 0.6939], ["N", 0.3231, 0.6571, 0.6439], ["Ta", 0.2845, 0.9982, 0.9394], ["N", 0.1629, 0.3237, 0.9586], ["O", 0.1333, 0.3055, 0.9053], ["O", 0.9168, 0.1971, 0.8652], ["N", 0.7571, 0.3263, 0.7387], ["O", 0.5661, 0.6816, 0.7454], ["Ta", 0.0163, 0.6585, 0.9413], ["Ta", 0.9781, 0.6213, 0.8772], ["O", 0.8625, 0.2045, 0.6404], ["Ta", 0.3181, 0.1885, 0.7326], ["N", 0.4664, 0.0291, 0.9597], ["Ta", 0.6643, 0.2662, 0.8207], ["Ta", 0.1335, 0.6679, 0.6667], ["O", 0.3483, 0.6361, 0.9592], ["N", 0.5492, 0.5163, 0.9591], ["O", 0.0564, 0.5222, 0.9596], ["O", 0.0975, 0.5112, 0.9042], ["Ta", 0.9583, 0.3122, 0.6713], ["O", 0.0515, 0.2026, 0.6877], ["Ta", 0.2735, 0.5332, 0.8087], ["Ta", 0.5428, 0.3597, 0.6601], ["N", 0.679, 0.3301, 0.9605], ["Ta", 0.328, 0.8556, 0.8416], ["N", 0.2225, 0.4257, 0.8442], ["Ta", 0.6504, 0.1461, 0.7203], ["Ta", 0.4847, 0.8353, 0.6604], ["O", 0.3032, 0.8321, 0.685], ["Ta", 0.9581, 0.1399, 0.7268], ["Ta", 0.8335, 0.5103, 0.7146], ["O", 0.2701, 0.0823, 0.7662], ["O", 0.5667, 0.2051, 0.6818], ["O", 0.1728, 0.7275, 0.8606], ["N", 0.3611, 0.1806, 0.6449], ["O", 0.6766, 0.3737, 0.6358], ["O", 0.5353, 0.5776, 0.8525], ["O", 0.6383, 0.0061, 0.7446], ["N", 0.512, 0.1366, 0.7992], ["N", 0.4892, 0.6518, 0.6912], ["Ta", 0.7076, 0.0599, 0.8598], ["O", 0.0203, 0.5003, 0.6419], ["O", 0.597, 0.3166, 0.91], ["Ta", 0.9336, 0.4087, 0.7669], ["O", 0.7429, 0.8882, 0.8517], ["O", 0.1811, 0.0478, 0.9119], ["O", 0.8628, 0.5301, 0.9096], ["O", 0.7183, 0.5675, 0.7426], ["N", 0.268, 0.1344, 0.9607], ["O", 0.6242, 0.8317, 0.9109], ["O", 0.7048, 0.6903, 0.8042], ["Ta", 0.1824, 0.1648, 0.663], ["N", 0.4671, 0.9799, 0.643], ["N", 0.4492, 0.3777, 0.7481], ["O", 0.8183, 0.6964, 0.639], ["O", 0.9549, 0.2546, 0.756], ["O", 0.5483, 0.3419, 0.8438], ["N", 0.3696, 0.3625, 0.6915], ["O", 0.9669, 0.463, 0.8581], ["O", 0.296, 0.2281, 0.82], ["O", 0.3681, 0.5457, 0.912], ["O", 0.847, 0.3839, 0.8014], ["Ta", 0.6238, 0.16, 0.9379], ["O", 0.4328, 0.0547, 0.9072], ["Ta", 0.1121, 0.1466, 0.9341], ["Ta", 0.3768, 0.0391, 0.6789], ["Ta", 0.3892, 0.3783, 0.8464], ["N", 0.5071, 0.5092, 0.6425], ["O", 0.1266, 0.4883, 0.7834], ["O", 0.0816, 0.7628, 0.9061], ["O", 0.6499, 0.6031, 0.9093], ["Ta", 0.0666, 0.3691, 0.8732], ["N", 0.8525, 0.6386, 0.9594], ["Ta", 0.52, 0.513, 0.7145], ["N", 0.636, 0.8222, 0.641], ["O", 0.8572, 0.4001, 0.6861], ["O", 0.1513, 0.4913, 0.686]]}, "definitions": "The barrier for holes is the channel's valence edge less the insulator's, and that for electrons is the insulator's conduction edge less the channel's. By our own rule, the glass's valence edge passes over one filled level for every 20 anions, which in oxides usually puts it 0.2 to 0.7 eV under the highest, and with nitrogen can put it further. Its conduction edge passes over up to as many empty levels that are spread over fewer than ten atoms.", "run_times": ["r²SCAN and HSE06 on the channel's crystal (4 atoms): 11 s on 16 vCPUs (Intel Xeon).", "melt, quench and vibrations of the glass with PET-MAD, 6 runs (98 atoms): 1,614 to 2,679 s each on 4 vCPUs (AMD EPYC).", "r²SCAN relaxation of the glass in the DFT code, 6 runs (98 atoms): 198 to 735 s each on 16 vCPUs (AMD EPYC, Intel Xeon).", "levels of the glass in the DFT code, once with HSE06 and twice with dielectric-dependent PBE0, 6 runs (98 atoms): 195 to 745 s each on 16 vCPUs (AMD EPYC, Intel Xeon).", "melt and quench of the insulator on the channel with PET-MAD, 10 runs (284 atoms): 784 to 1,603 s each on 16 vCPUs (AMD EPYC, Intel Xeon).", "r²SCAN relaxation of the stack in the DFT code, 10 runs (374 atoms): 345 to 766 s each on 16 vCPUs (AMD EPYC)."]}